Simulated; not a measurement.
{"formula": "LaMgAu4Ga2", "space_group": "R-3m", "property": "optical response and colour of a metal", "method": {"name": "r²SCAN", "program": "dft", "known_error": "In our tests on 21 metals, its reflectance near 633 nm missed the measured one by 4 percentage points in the median, but by 19 to 28 in copper, TiN and AuAl₂, and in an earlier test by 38 in VN."}, "notes": ["The spectrum is that of independent particles, without local fields or spin–orbit coupling. The free electrons' damping isn't calculated, but taken as 0.1 eV. The transitions between bands are smeared by 0.1 eV, and their lifetimes, which would smooth peaks and dips, are left out.", "A reflectance is a flat surface's at normal incidence, and the colour is that of its mirror reflection in daylight. They and ε are means over polarisations. The film is free-standing and has that mean ε, and the sunlight is AM1.5G. The sphere is far smaller than the wavelength, and a value for a range is a mean over photon energy.", "r²SCAN puts the filled d bands of Au too high, so any transitions from them begin too low, in a true metal by some tenths of an eV. r²SCAN misplaces the f levels of La, so the transitions from or to them are unreliable.", "The lowest plasmon is taken as the first energy at which ε₁ rises through zero with an ε₂ under 2, or under 5 if that zero is sharp. The strongest peak of energy loss can lie far higher. Over 8 eV ε₁ often grazes zero, so the plasmon can be many eV wide, and another zero could have counted. Its energy hasn't been tested against measurement."], "values": {"unscreened_plasma_energy_of_free_electrons_eV": 5.32, "least_unscreened_plasma_energy_over_polarisations_eV": 3.56, "polarisation_of_plasmon_and_onset": "across c", "lowest_plasmon_eV": 12.01, "interband_onset_eV": null, "reflectance_percent": {"450 nm": 55, "550 nm": 61, "633 nm": 67, "650 nm": 69}, "permittivity_at_633_nm": {"ε1": -9.6, "ε2": 15}, "interband_ε2": {"0.5 eV": 85, "0.75 eV": 63, "1 eV": 53, "1.25 eV": 35, "1.5 eV": 21, "2 eV": 15, "3 eV": 12, "5 eV": 6.2}, "plasmonic_quality_−ε1/ε2_at_633_nm": 0.63, "colour_CIELAB": {"L*": 83, "a*": 2, "b*": 5, "C*": 6}, "sunlight_absorbed_by_an_opaque_piece_percent": 30, "daylight_through_a_10_nm_film_percent": 27, "width_of_hyperbolic_range_eV": 0.0, "absorption_of_a_small_sphere_in_water_um2_per_um3": {"400 to 700 nm": 19, "700 to 1350 nm": 3.1}, "mean_interband_ε2_from_800_to_2500_nm": 49}, "structure": {"cell": {"a": 4.512, "c": 26.95}, "sites": [["La", "3a", 0, 0, 0], ["Mg", "3b", 0, 0, 0.5], ["Au", "6c", 0, 0, 0.1347], ["Au", "6c", 0, 0, 0.3983], ["Ga", "6c", 0, 0, 0.2421]], "relaxed_in": "r²SCAN", "starting_structure": "a calculated one from the Alexandria database"}, "ground_state": {"method": "r²SCAN", "program": "dft", "energy_above_hull_meV_per_atom": 83, "magnetic_order": "none"}, "notes_on_the_results": {"notes": ["The free electrons' plasma energy is 5.32 eV (6.0 across c and 3.6 along c). The plasmon is given for light polarised across c, where the crystal conducts best. With the transitions between bands, the lowest plasmon lies at 12.01 eV, where that polarisation's ε₁ rises through zero and ε₂, with the free electrons' part, is 1.3.", "For light polarised across c, the ε₂ of the transitions between bands is already over 1 at 0.3 eV, the lowest energy that is looked at, so no onset is given. A clear window, in which it stays under 1 just above the plasmon, is looked for only where the plasmon lies under 5 eV.", "At 633 nm, depending on the polarisation, it reflects 71% across c and 61% along c, a contrast of 10 points.", "The absorption of a small sphere of it in water has no strong, clear peak between 0.5 and 5 eV, but rises to 82 μm² per μm³ by 5 eV. The sphere's plasmon needs ε₁ near −3.5 and a small ε₂.", "From 7.46 eV to 8 eV, the highest that is looked at, ε₁ is negative for one polarisation and positive for another, and that is the widest of several such stretches. But to count as hyperbolic it has to be larger in size than ε₂ in both, and no such range is 0.05 eV wide. Within that stretch it comes nearest at 7.60 eV, where ε is −0.70 + 3.3i across c and 0.39 + 3.4i along c."]}, "run_times": {"this_property": ["r²SCAN single point with independent-particle optics (8 atoms, 400 k-points, 121 bands, k·p interpolation between the k-points): 81 s on 4 vCPUs (AMD EPYC)."]}}